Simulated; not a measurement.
{"formula": "Cs3NaMo2S8", "space_group": "P-3m1", "property": "effective masses", "method": {"name": "r²SCAN+rVV10 without spin–orbit coupling or phonons, as the bare bands' conductivity masses, averaged over each edge's carriers at 300 K", "program": "The DFT code and BoltzTraP2 26.3.1", "known_error": "In our tests against HSE06 with spin–orbit coupling, r²SCAN's mean masses were 8% off for the electrons of 12 semiconductors and 13% off for the holes of nine, which were mostly too light."}, "notes": ["A carrier's mass is the harmonic mean over directions.", "The distance to the next band is the least at one k-point, among the states within 0.1 eV of the edge.", "The remaining notes are on the crystal's structure and ground state.", "The gap in r²SCAN+rVV10 is typically 20 to 30% too narrow, by our tests."], "values": {"electron_mass_mₑ": 2.0, "electron_masses_by_direction_mₑ": {"in the ab plane": 1.7, "along c": 3.3}, "electron_density_of_states_mass_mₑ": 4.3, "effective_density_of_conduction_states_at_300_K_per_cm3": 2.2e+20, "conduction_bottom_at": "M", "distance_to_the_next_conduction_band_eV": 0.07, "hole_mass_mₑ": 1.9, "hole_masses_by_direction_mₑ": {"in the ab plane": 1.5, "along c": 3.9}, "hole_density_of_states_mass_mₑ": 4.7, "effective_density_of_valence_states_at_300_K_per_cm3": 2.6e+20, "valence_top_at": "Γ", "distance_to_the_next_valence_band_eV": 0.02}, "structure": {"cell": {"a": 7.203, "c": 9.654}, "sites": [["Cs", "1a", 0, 0, 0], ["Cs", "2d", "1/3", "2/3", 0.3586], ["Na", "1b", 0, 0, 0.5], ["Mo", "2d", "1/3", "2/3", 0.7743], ["S", "2d", "1/3", "2/3", 0.9978], ["S", "6i", 0.1686, 0.8314, 0.6949]], "relaxed_in": "r²SCAN+rVV10", "starting_structure": "a calculated one from the Alexandria database"}, "ground_state": {"method": "r²SCAN+rVV10", "program": "dft", "energy_above_hull_meV_per_atom": 26, "magnetic_order": "none"}, "run_times": {"this_property": ["r²SCAN+rVV10 single point with band energies, 5 runs (14 atoms, 36 k-points): from 5 s (bands at 24 k-points) to 26 s (bands at 260 k-points) on 16 vCPUs (Intel Xeon), summing to 1.7 min.", "r²SCAN+rVV10 single point with band energies (14 atoms, 36 k-points, bands at 7 k-points): 14 s on 4 vCPUs (Intel Xeon).", "BoltzTraP2, band interpolation and Boltzmann transport (14 atoms, 10 bands, 398 irreducible k-points): 13 s on 4 vCPUs (Intel Xeon).", "Together these used 30 vCPU-minutes."]}}